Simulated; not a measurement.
{"formula": "TaRhB", "space_group": "Cmcm", "property": "optical response and colour of a metal", "method": {"name": "r²SCAN", "program": "dft", "known_error": "In our tests on 21 metals, its reflectance near 633 nm missed the measured one by 4 percentage points in the median, but by 19 to 28 in copper, TiN and AuAl₂, and in an earlier test by 38 in VN."}, "notes": ["The spectrum is that of independent particles, without local fields or spin–orbit coupling. The free electrons' damping isn't calculated, but taken as 0.1 eV. The transitions between bands are smeared by 0.1 eV, and their lifetimes, which would smooth peaks and dips, are left out.", "A reflectance is a flat surface's at normal incidence, and the colour is that of its mirror reflection in daylight. They and ε are means over polarisations. The film is free-standing and has that mean ε, and the sunlight is AM1.5G. The sphere is far smaller than the wavelength, and a value for a range is a mean over photon energy.", "These are the figures of the magnetic order that is given, and can change much with that order. The plasma energy and colour can be far off if the moments are false.", "The lowest plasmon is taken as the first energy at which ε₁ rises through zero with an ε₂ under 2, or under 5 if that zero is sharp. The strongest peak of energy loss can lie far higher. Over 8 eV ε₁ often grazes zero, so the plasmon can be many eV wide, and another zero could have counted. Its energy hasn't been tested against measurement."], "caution": "The crystal's structure or ground state is in some doubt; see the notes after the results.", "values": {"unscreened_plasma_energy_of_free_electrons_eV": 4.76, "least_unscreened_plasma_energy_over_polarisations_eV": 2.61, "polarisation_of_plasmon_and_onset": "along a", "lowest_plasmon_eV": 21.48, "interband_onset_eV": null, "reflectance_percent": {"450 nm": 51, "550 nm": 57, "633 nm": 58, "650 nm": 58}, "permittivity_at_633_nm": {"ε1": 4.1, "ε2": 25}, "interband_ε2": {"0.5 eV": 51, "0.75 eV": 39, "1 eV": 34, "1.25 eV": 33, "1.5 eV": 29, "2 eV": 24, "3 eV": 20, "5 eV": 11}, "colour_CIELAB": {"L*": 80, "a*": -1, "b*": 5, "C*": 5}, "sunlight_absorbed_by_an_opaque_piece_percent": 40, "daylight_through_a_10_nm_film_percent": 19, "width_of_hyperbolic_range_eV": 0.0, "absorption_of_a_small_sphere_in_water_um2_per_um3": {"400 to 700 nm": 12, "700 to 1350 nm": 3.6}, "mean_interband_ε2_from_800_to_2500_nm": 36}, "structure": {"cell": {"a": 3.364, "b": 14.196, "c": 3.064}, "sites": [["Ta", "4c", 0, 0.0927, 0.25], ["Rh", "4c", 0, 0.3066, 0.25], ["B", "4c", 0, 0.4675, 0.25]], "relaxed_in": "r²SCAN", "starting_structure": "a calculated one from the Alexandria database"}, "ground_state": {"method": "r²SCAN", "program": "dft", "energy_above_hull_meV_per_atom": 67, "magnetic_order": "ferromagnetic", "kind_of_order_is_decided_in_this_method": false}, "notes_on_the_results": {"notes": ["The free electrons' plasma energy is 4.76 eV (6.4 along a, 2.6 along b and 4.5 along c). The plasmon is given for light polarised along a, where the crystal conducts best. That polarisation's ε₁ first rises through zero at 2.58 eV, but with an ε₂ of 13 that is too damped to count as a plasmon. The lowest zero that is sharp, or has little loss, is the plasmon at 21.48 eV.", "For light polarised along a, the ε₂ of the transitions between bands is already over 1 at 0.3 eV, the lowest energy that is looked at, so no onset is given. A clear window, in which it stays under 1 just above the plasmon, is looked for only where the plasmon lies under 5 eV.", "At 633 nm, by axis, ε is −5.3 + 16i along a, 19 + 25i along b and −1.7 + 32i along c. Depending on the polarisation, it reflects 58% along a, 53% along b and 62% along c, a contrast of 9 points.", "The absorption of a small sphere of it in water has no strong, clear peak between 0.5 and 5 eV, but rises to 48 μm² per μm³ by 5 eV. The sphere's plasmon needs ε₁ near −3.5 and a small ε₂.", "From 0.47 eV to 2.77 eV, ε₁ is negative for one polarisation and positive for another, and that is the widest of several such stretches. But to count as hyperbolic it has to be larger in size than ε₂ in both, and no such range is 0.05 eV wide. Within that stretch it comes nearest at 1.06 eV, where ε is −32 + 34i along a, 22 + 23i along b and 11 + 49i along c.", "The remaining notes are on the crystal's structure and ground state.", "The magnetic order is undecided, since the lowest states are too close to rank with confidence. DFT often gives a metal weak moments that the real one lacks, so this one's may not be real."]}, "run_times": {"this_property": ["r²SCAN single point with independent-particle optics (6 atoms, 1,296 k-points, 648-point k-mesh for the optics, 79 bands, k·p interpolation between the k-points, spin-polarised): 2.8 min on 4 vCPUs (Intel Xeon)."]}}